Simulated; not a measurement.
{"material": "amorphous SiO₂/largely crystalline HfO₂ with an oxide layer of 75% Ca and 25% In", "family": "dipole layers between amorphous silica and largely crystalline hafnia", "design": {"dopant": "In", "codopant": "Ca", "share": 75}, "added_cations_1e14_per_cm2": {"Ca": 5.44, "In": 1.81}, "method": "Learned potentials made this structure. NEP89 quenched the two films, and PET-MAD relaxed them, and then, with every mass set to 25 u, melted the middle of the stack at 5000 K, held it at 3200 K for 4.5 ps, cooled it to 1400 K in 9 ps and then to 100 K, and relaxed it. r²SCAN at 500 eV (PAW, Γ point, dipole correction) then relaxed it for up to 12 steps, towards 0.12 eV/Å. Atoms tagged 0 stayed where the potentials put them, and those tagged 2 moved as one body. The undoped stacks' and crystalline oxides' values were calculated beforehand in the DFT code, with the same PAW files. A threshold shift is the vacuum step of a blank, which is the same stack with a layer of HfO₂, less this stack's.", "check_against_measurements": "This method missed its check: for six elements, differences between mean shifts were 0.32 V off, where 0.25 was allowed and predicting no change gives 0.44. That supports a large change's direction, and not its size. The other quantities are unchecked. No measured shift was compared for Ca. No measured shift was compared for In.", "limits": "There is no silicon channel, gate metal or fixed charge, and the layer was put at the interface by hand. The potentials have no explicit long-range electrostatics. PET-MAD's energies favour large dipoles more than r²SCAN's do, so it probably exaggerates differences between layers. The slab's free faces can set its gap. The melt's height is fixed by an assumed volume for each oxide, which the added thickness mostly repeats.", "note": "This is one small glass. Its step scatters from glass to glass by 0.6 to 1.2 V, depending on the layer, so only the mean of many is a prediction. A state's shares are as the DFT code divides it among the atoms, and another division would give other shares.", "zero_of_the_shifts": "The blank only adds HfO₂ to HfO₂, which should shift nothing, yet its vacuum step lies 0.26 ± 0.05 V from that of the stack with no layer, for an unknown cause. So the zero of these shifts is unsure by about that much, and those from the blank were mostly more negative than the measured ones.", "threshold_shift_of_all_cells_V": {"mean": -0.703, "standard_error": 0.071, "cells": 127, "mean_from_the_stack_with_no_layer": -0.442}, "r2SCAN": {"vacuum_step_hafnia_less_silica_eV": -0.019, "slab_gap_eV": 3.69, "highest_filled_state_shares": {"Si": 0.0, "O": 0.95, "Hf": 0.04, "Ca": 0.0, "In": 0.0}, "lowest_empty_state_shares": {"Si": 0.07, "O": 0.58, "Hf": 0.04, "Ca": 0.07, "In": 0.25}, "threshold_shift_V": -1.764, "largest_force_left_eV_per_angstrom": 0.114, "dopants": {"Ca": {"effective_coordination_number": 4.51, "oxygen_bond_angstrom": 2.317, "share_of_its_oxygens_on_Si": 0.58, "share_of_its_oxygens_on_Hf": 0.58}, "In": {"effective_coordination_number": 4.32, "oxygen_bond_angstrom": 2.101, "share_of_its_oxygens_on_Si": 0.5, "share_of_its_oxygens_on_Hf": 0.62}}, "Si_O_Si_bridges": 42, "oxygens_on_one_Si": 12, "O_O_bonds": 0}, "structure_from_the_learned_potentials": {"cell_angstrom": [10.5, 10.5, 29.0], "elements": "Si Si Si O O Si O Si O O O O O Si O Si O Si O O O Si O O Si O O O O O Si Si Si O Si Si O Si O O O O Si O Si O O O O O Si Si O O O Si Si O O O Si O O Si O O O O O O O O O O Hf O Hf Hf Hf O O Hf O O O O O O Hf Hf O Hf Hf O O Hf Hf O O Hf Hf Hf O O O Hf O Hf O Hf Hf O O O O O Hf O O Hf O O O O O O O O O O Hf O O O O O Hf O O Hf O O O Hf Ca O Ca In Ca O O O O O O O O Ca Ca Ca In", "tags": "01111111100001010101110111110010001100111110011111000000000100001001011121112222112112211221212212122121211122121112112211112121121122212122222111111111111111111", "positions_angstrom": [[6.223, 4.49, 6.718], [7.458, 4.147, 9.504], [7.494, 2.155, 11.472], [2.5, 9.323, 14.134], [8.065, 7.696, 11.119], [1.082, 5.624, 11.127], [0.988, 4.558, 9.871], [9.406, 7.442, 12.011], [10.063, 5.996, 11.61], [4.187, 0.811, 6.068], [7.568, 8.087, 6.169], [6.368, 3.982, 8.246], [7.666, 4.291, 5.97], [5.288, 6.664, 12.622], [9.73, 7.758, 7.651], [3.298, 8.946, 12.784], [4.166, 2.169, 8.262], [8.708, 2.508, 14.127], [9.373, 4.705, 7.905], [7.701, 9.825, 16.154], [4.2, 9.947, 16.176], [2.742, 10.26, 15.497], [4.89, 8.663, 6.523], [9.375, 7.503, 13.65], [5.451, 0.174, 11.657], [7.479, 5.727, 9.716], [6.401, 9.712, 10.766], [8.012, 1.142, 10.319], [3.679, 10.112, 8.361], [10.27, 10.38, 7.378], [7.324, 10.394, 9.572], [9.988, 9.17, 8.392], [6.169, 7.696, 6.978], [6.127, 0.39, 8.543], [6.874, 7.166, 10.096], [3.092, 2.829, 15.616], [9.416, 6.224, 5.621], [9.2, 7.764, 6.116], [8.989, 3.502, 9.772], [1.991, 5.048, 12.274], [3.773, 7.403, 12.92], [10.449, 8.605, 11.46], [1.298, 8.497, 10.541], [8.571, 9.499, 9.069], [10.389, 3.931, 8.917], [5.566, 7.068, 11.043], [6.698, 3.376, 10.749], [7.227, 2.614, 14.729], [1.713, 6.949, 10.406], [6.317, 1.355, 12.338], [9.216, 4.729, 6.274], [3.746, 9.859, 6.741], [6.428, 7.874, 8.602], [5.076, 3.48, 6.113], [2.205, 9.547, 6.201], [0.645, 10.102, 6.045], [0.906, 2.618, 6.375], [0.977, 9.071, 9.012], [0.717, 1.18, 5.573], [3.269, 3.698, 14.282], [3.995, 2.358, 6.642], [5.842, 6.102, 6.68], [2.51, 2.918, 6.25], [4.596, 0.791, 9.024], [4.426, 0.966, 10.626], [0.59, 2.769, 7.995], [10.373, 3.712, 5.699], [2.47, 9.244, 11.406], [10.183, 8.895, 5.35], [6.273, 7.1, 13.785], [4.617, 9.91, 12.774], [5.055, 5.079, 12.732], [9.764, 4.673, 21.828], [8.077, 0.854, 19.867], [8.012, 4.953, 18.186], [0.883, 5.819, 15.938], [1.015, 0.538, 22.121], [6.264, 8.447, 23.218], [2.76, 3.2, 23.22], [6.264, 9.921, 21.829], [4.375, 3.321, 19.33], [9.761, 2.266, 19.481], [6.264, 1.948, 21.635], [0.943, 0.818, 19.996], [0.996, 8.558, 19.817], [4.512, 1.904, 23.593], [1.014, 1.909, 23.593], [4.537, 0.822, 20.009], [6.274, 2.3, 19.437], [9.764, 3.202, 23.22], [2.765, 9.923, 21.835], [9.751, 7.518, 19.54], [6.261, 3.199, 23.22], [8.007, 6.069, 19.97], [1.014, 7.157, 23.594], [9.767, 8.451, 23.222], [4.41, 9.974, 18.388], [2.764, 1.951, 21.635], [6.208, 0.88, 18.008], [4.514, 0.537, 22.12], [4.512, 5.785, 22.114], [7.932, 10.004, 18.174], [6.267, 7.197, 21.631], [4.541, 6.042, 19.93], [8.01, 1.904, 23.591], [1.056, 9.984, 18.351], [6.29, 6.218, 18.037], [2.766, 2.164, 19.576], [8.015, 7.154, 23.587], [1.013, 5.79, 22.117], [6.201, 7.48, 19.594], [1.01, 4.351, 23.647], [8.085, 3.392, 19.69], [1.126, 3.336, 19.285], [2.75, 0.821, 18.12], [4.512, 4.345, 23.641], [0.891, 5.006, 17.925], [0.979, 6.035, 19.9], [9.77, 1.953, 21.637], [2.765, 8.449, 23.22], [1.281, 10.111, 16.213], [4.452, 8.572, 19.877], [1.774, 3.234, 16.535], [9.883, 1.008, 17.847], [8.012, 4.346, 23.643], [6.13, 8.846, 18.012], [9.766, 9.923, 21.833], [7.987, 8.596, 19.691], [9.704, 3.707, 14.623], [6.263, 4.67, 21.828], [2.763, 7.278, 19.524], [2.872, 1.314, 15.008], [4.515, 7.152, 23.587], [2.763, 7.2, 21.633], [9.774, 7.203, 21.634], [2.777, 5.728, 18.076], [8.013, 5.785, 22.116], [2.741, 8.724, 18.068], [2.761, 4.673, 21.832], [8.014, 0.535, 22.12], [4.516, 9.594, 23.645], [8.012, 9.595, 23.646], [1.016, 9.599, 23.65], [4.694, 4.888, 17.842], [3.638, 3.597, 12.125], [9.781, 8.958, 17.909], [2.749, 5.851, 14.592], [9.556, 5.779, 15.035], [6.015, 4.561, 14.805], [4.609, 5.801, 16.036], [4.423, 3.022, 16.5], [6.44, 3.69, 17.875], [8.657, 2.523, 12.495], [9.547, 1.203, 14.694], [9.674, 3.668, 17.671], [9.733, 6.202, 18.025], [7.814, 5.646, 16.061], [9.697, 9.473, 15.28], [6.268, 7.557, 16.006], [6.032, 1.024, 15.786], [10.467, 2.284, 16.234]]}, "structure_after_r2SCAN": {"cell_angstrom": [10.5, 10.5, 29.0], "elements": "Si Si Si O O Si O Si O O O O O Si O Si O Si O O O Si O O Si O O O O O Si Si Si O Si Si O Si O O O O Si O Si O O O O O Si Si O O O Si Si O O O Si O O Si O O O O O O O O O O Hf O Hf Hf Hf O O Hf O O O O O O Hf Hf O Hf Hf O O Hf Hf O O Hf Hf Hf O O O Hf O Hf O Hf Hf O O O O O Hf O O Hf O O O O O O O O O O Hf O O O O O Hf O O Hf O O O Hf Ca O Ca In Ca O O O O O O O O Ca Ca Ca In", "tags": "01111111100001010101110111110010001100111110011111000000000100001001011121112222112112211221212212122121211122121112112211112121121122212122222111111111111111111", "positions_angstrom": [[6.223, 4.49, 6.718], [7.46, 4.138, 9.5], [7.482, 2.136, 11.432], [2.399, 9.265, 13.986], [8.022, 7.73, 11.068], [1.015, 5.659, 11.08], [0.999, 4.553, 9.852], [9.36, 7.453, 11.948], [9.974, 6.013, 11.469], [4.187, 0.811, 6.068], [7.568, 8.087, 6.169], [6.368, 3.982, 8.246], [7.666, 4.291, 5.97], [5.213, 6.588, 12.494], [9.73, 7.758, 7.651], [3.284, 8.918, 12.698], [4.166, 2.169, 8.262], [8.687, 2.478, 14.012], [9.373, 4.705, 7.905], [7.579, 9.784, 15.934], [4.088, 9.905, 15.968], [2.629, 10.232, 15.321], [4.89, 8.663, 6.523], [9.332, 7.475, 13.573], [5.442, 0.16, 11.644], [7.497, 5.718, 9.697], [6.379, 9.696, 10.744], [8.011, 1.125, 10.29], [3.679, 10.112, 8.361], [10.27, 10.38, 7.378], [7.315, 10.377, 9.567], [9.988, 9.17, 8.392], [6.169, 7.696, 6.978], [6.127, 0.39, 8.543], [6.856, 7.146, 10.065], [3.01, 2.775, 15.42], [9.416, 6.224, 5.621], [9.2, 7.764, 6.116], [8.996, 3.493, 9.756], [1.868, 5.12, 12.276], [3.743, 7.378, 12.812], [10.435, 8.6, 11.424], [1.29, 8.5, 10.52], [8.571, 9.499, 9.069], [10.389, 3.931, 8.917], [5.51, 7.024, 10.933], [6.682, 3.349, 10.71], [7.2, 2.578, 14.586], [1.686, 6.953, 10.357], [6.339, 1.315, 12.314], [9.216, 4.729, 6.274], [3.746, 9.859, 6.741], [6.428, 7.874, 8.602], [5.076, 3.48, 6.113], [2.205, 9.547, 6.201], [0.645, 10.102, 6.045], [0.906, 2.618, 6.375], [0.977, 9.071, 9.012], [0.717, 1.18, 5.573], [3.1, 3.665, 14.099], [3.995, 2.358, 6.642], [5.842, 6.102, 6.68], [2.51, 2.918, 6.25], [4.596, 0.791, 9.024], [4.422, 0.966, 10.618], [0.59, 2.769, 7.995], [10.373, 3.712, 5.699], [2.489, 9.253, 11.314], [10.183, 8.895, 5.35], [6.258, 6.996, 13.607], [4.602, 9.888, 12.747], [4.928, 5.014, 12.567], [9.638, 4.618, 21.583], [7.946, 0.797, 19.621], [7.901, 4.872, 17.974], [0.808, 5.779, 15.781], [0.888, 0.484, 21.876], [6.137, 8.392, 22.973], [2.633, 3.145, 22.976], [6.137, 9.866, 21.584], [4.24, 3.258, 19.069], [9.639, 2.209, 19.266], [6.137, 1.893, 21.391], [0.824, 0.758, 19.762], [0.872, 8.496, 19.584], [4.385, 1.849, 23.348], [0.887, 1.854, 23.348], [4.415, 0.771, 19.763], [6.145, 2.236, 19.202], [9.637, 3.147, 22.976], [2.638, 9.868, 21.59], [9.62, 7.462, 19.297], [6.134, 3.144, 22.975], [7.891, 6.016, 19.734], [0.887, 7.102, 23.349], [9.64, 8.396, 22.977], [4.292, 9.916, 18.159], [2.638, 1.896, 21.39], [6.084, 0.825, 17.769], [4.387, 0.482, 21.875], [4.385, 5.73, 21.869], [7.8, 9.949, 17.953], [6.14, 7.142, 21.386], [4.431, 5.981, 19.678], [7.883, 1.849, 23.347], [0.929, 9.924, 18.142], [6.196, 6.159, 17.807], [2.641, 2.104, 19.341], [7.888, 7.099, 23.342], [0.886, 5.735, 21.873], [6.084, 7.422, 19.357], [0.883, 4.296, 23.402], [7.968, 3.33, 19.472], [1.002, 3.278, 19.093], [2.626, 0.762, 17.885], [4.386, 4.29, 23.397], [0.786, 4.95, 17.746], [0.852, 5.982, 19.651], [9.643, 1.898, 21.392], [2.638, 8.394, 22.975], [1.162, 10.096, 16.013], [4.326, 8.512, 19.638], [1.736, 3.172, 16.399], [9.775, 0.937, 17.641], [7.885, 4.291, 23.398], [6.009, 8.787, 17.781], [9.64, 9.868, 21.589], [7.864, 8.544, 19.459], [9.694, 3.658, 14.509], [6.136, 4.616, 21.583], [2.645, 7.228, 19.281], [2.758, 1.271, 14.794], [4.388, 7.097, 23.342], [2.636, 7.145, 21.389], [9.648, 7.148, 21.39], [2.671, 5.672, 17.847], [7.886, 5.73, 21.871], [2.614, 8.662, 17.826], [2.634, 4.618, 21.587], [7.887, 0.48, 21.876], [4.389, 9.539, 23.4], [7.886, 9.54, 23.401], [0.889, 9.544, 23.406], [4.596, 4.844, 17.638], [3.424, 3.597, 11.989], [9.654, 8.892, 17.664], [2.652, 5.835, 14.488], [9.479, 5.72, 14.93], [5.934, 4.472, 14.633], [4.523, 5.743, 15.831], [4.382, 2.959, 16.23], [6.323, 3.628, 17.668], [8.678, 2.55, 12.382], [9.502, 1.146, 14.522], [9.577, 3.6, 17.461], [9.604, 6.143, 17.782], [7.691, 5.537, 15.845], [9.588, 9.423, 15.122], [6.201, 7.476, 15.808], [5.946, 0.955, 15.546], [10.449, 2.192, 16.078]]}, "run_times": ["melt and quench of 2 cells with the learned potential PET-MAD, 64 runs (161 atoms): 2,178 to 7,550 s each on 4 vCPUs (AMD EPYC, Intel Xeon).", "r²SCAN relaxation, 127 runs (161 atoms): 115 to 838 s each on 16 vCPUs (AMD EPYC, Intel Xeon).", "HSE06 single point, 4 runs (161 atoms): 594 to 730 s each on 16 vCPUs (AMD EPYC)."]}